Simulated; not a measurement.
{"formula": "MgScGaO4", "space_group": "Imma", "property": "point defect", "of": {"defect": "Mg vacancy"}, "method": {"name": "DD-RSH-CAM supercell at one k-point, with the atoms held where r²SCAN left them after a search in PBEsol, and corrected for its size", "program": "VASP 6.6.1, with our DFT code for the band gap and the permittivities, and pydefect 0.10.1 for the correction"}, "notes": ["Charges from +4 to −2 were calculated, in a supercell of 84 atoms whose images lie 10.3 Å apart. There, at one mean-value k-point, away from Γ, VASP relaxed 54 defect structures with PBEsol, and then, with r²SCAN, the best at each charge that the defect held. A relaxation stops, often at its first step in the second functional, once it is predicted to gain under 4 meV more in the first or 8 meV in the second, and that gain is counted. One that runs out of steps may have up to 50 meV left. The size correction (after Kumagai and Oba) uses a static permittivity of 11.2 to 12.2 by axis.", "At a charge of 0 or above, the vacancy's holes can bond the anions around it in many ways. So further starting structures brought those anions together, or moved one towards the empty site. The most promising new structures, if any, were also relaxed in r²SCAN, and count where it finds them clearly lower. A still lower one isn't ruled out.", "Only the nearest neighbours are listed, so longer bonds may be left out.", "The remaining notes are on the crystal's structure and ground state.", "The gap in r²SCAN is typically 20 to 30% too narrow, by our tests."], "caution": "Some of these results are doubtful; see the notes after them.", "structure": {"cell": {"a": 5.943, "b": 6.068, "c": 8.454}, "sites": [["Mg", "4c", 0.25, 0.25, 0.25], ["Sc", "4a", 0, 0, 0], ["Ga", "4e", 0, 0.25, 0.6293], ["O", "8h", 0, 0.007, 0.2468], ["O", "8i", 0.2435, 0.25, 0.0031]], "relaxed_in": "r²SCAN", "starting_structure": "a calculated one from the Alexandria database"}, "values": {"host_band_gap_eV": 6.42, "stable_charges": null, "transition_levels": [{"charges": "+4/+2", "above_valence_band_eV": null, "below_conduction_band_eV": null}, {"charges": "+2/0", "above_valence_band_eV": 1.64, "below_conduction_band_eV": 4.79}, {"charges": "0/-1", "above_valence_band_eV": 2.32, "below_conduction_band_eV": 4.1}, {"charges": "-1/-2", "above_valence_band_eV": 2.91, "below_conduction_band_eV": 3.51}]}, "ground_state": {"method": "r²SCAN", "program": "our DFT code", "energy_above_hull_meV_per_atom": 36, "magnetic_order": "none"}, "notes_on_the_results": {"notes": ["VASP then ran DD-RSH-CAM on six of the defect's structures and on the perfect cell, with the atoms held. Those are the states that were stable in r²SCAN or might become so, and the hybrid hasn't tested any other charge. The valence-band top is the perfect cell's highest level, moved by r²SCAN's step from its k-point to the true top, and the gap of 6.4 eV is DD-RSH-CAM's by our DFT code. DD-RSH-CAM's share of exact exchange falls from 100% at short range to 27% at long range, which is the inverse of the crystal's electronic permittivity, and is half way between at 0.3 Å.", "As the Fermi level rises through the gap, the defect's charge seems to go from +4 to +2, then 0, then −1, then −2. (+4/+2) isn't settled: at a charge of +3, no state was found that holds its electron, but with a calculated band mass of 0.44 free-electron masses that would be bound too tightly for a hydrogen-like model. Whatever that state's energy, the charges +4 and +2 cross 0.51 eV above the valence-band top and 5.91 eV below the conduction-band bottom. The charge of +2 may not be stable at all, since the state at a charge of +3 may lie lower. (+2/0) lies 1.64 eV above the valence-band top and 4.79 eV below the conduction-band bottom. It takes more than one electron at once, and there the charge +1 lies at most 1.64 eV higher (which is what a free hole adds to the charge of 0), so the size of any negative U isn't known. (0/−1) lies 2.32 eV above the valence-band top and 4.10 eV below the conduction-band bottom. (−1/−2) lies 2.91 eV above the valence-band top and 3.51 eV below the conduction-band bottom.", "Counting from the valence-band top, the study from r²SCAN's energies, in HSE06's gap of 4.8 eV, has (+2/0) at 0.59 eV; (0/−1) unsettled at 0.68 eV; (−1/−2) at 1.99 eV. That puts (+2/0) 4.19 eV and (−1/−2) 2.79 eV below HSE06's conduction-band bottom. That study's energy at a charge of −1 isn't plain r²SCAN's, whose self-interaction tends to spread a carrier. The trapped hole's energy is taken from its orbital, as calculated in the same structure without that carrier.", "At a charge of −2, its 6 nearest O (at first 2.09 Å away) move about 0.15 Å outwards. At a charge of −1, with one unpaired electron and 86% of the atoms' spin on one O, its 6 nearest O (at first 2.09 Å away) move about 0.15 Å outwards. At a charge of 0, its 6 nearest O (at first 2.09 Å away) move by up to 0.2 Å outwards and 0.1 Å inwards, and two O have formed a bond of 1.50 Å. At a charge of +2, one O atom nearby moves 1.9 Å, into the empty site, and then has 2 O at 1.44 to 1.55 Å. At a charge of +4, one O atom nearby moves 1.9 Å, into the empty site, and then has 2 O at 1.44 to 1.52 Å, and 5 atoms have between them formed 3 O–O bonds of 1.44 to 1.52 Å.", "At a charge of +4, DD-RSH-CAM leaves a force of 2.2 eV/Å, net of any in the perfect cell, on an atom, so that state might gain up to some tenths of an eV by relaxing. With self-interaction taken out, the study in r²SCAN traps a hole 1.99 eV from the valence-band top, at a charge of −1. Methods can differ by half an eV or more on such a carrier, even on one structure.", "In the study in r²SCAN, the last hole at a charge of +2 is bound hardly more deeply, if at all, than one that traps itself in the perfect crystal, which gains 0.59 eV with its self-interaction avoided. So it may belong or pass to the host, and that charge may not be stable. In our tests on nine oxides of Zn, Cd or main-group metals, DD-RSH-CAM's gap was always wider than the measured one, by 0.7 eV on average. So this gap may be too wide, and levels may lie nearer one edge or both than is given."], "on_the_method": {"known_error": "This sort of defect wasn't checked systematically, but donors' levels deeper than 0.1 eV were 0.4 eV from measured ones on average, and anion vacancies' 0.2 eV."}}, "run_times": {"this_property": ["Our DFT code, r²SCAN DFPT permittivity and Born charges with their ground state (14 atoms, 4×4×4 k-mesh, further k-points of its own for the field's response): 10 s on 16 vCPUs (AMD EPYC).", "Our DFT code, RPA@r²SCAN dielectric matrix at one q-point with its ground state (14 atoms, 4 k-points, 636 empty bands, 150 eV screening cutoff): 10 s on 16 vCPUs (Intel Xeon).", "Our DFT code, DD-RSH-CAM single point (14 atoms, 45 k-points): 23 s on 16 vCPUs (Intel Xeon).", "Our DFT code, DD-RSH-CAM's screened stand-in single point with band energies (14 atoms, 45 k-points, bands at 2 k-points): 34 s on 16 vCPUs (Intel Xeon).", "Our DFT code, r²SCAN single point (14 atoms, 4×4×4 k-mesh): 8 s on 4 vCPUs (Intel Xeon).", "Our DFT code, HSE06 single point with band energies (14 atoms, 45 k-points, bands at 2 k-points): 18 s on 16 vCPUs (AMD EPYC).", "Our DFT code, r²SCAN single point with band energies (14 atoms, 5×5×5 k-mesh, bands at 4 k-points): 10 s on 4 vCPUs (Intel Xeon).", "Our DFT code, r²SCAN DFPT Γ-point phonons, permittivity and Born charges with their ground state (14 atoms, 4×4×4 k-mesh, further k-points of its own for the field's response): 21 s on 16 vCPUs (AMD EPYC).", "pydefect, finite-size charge corrections, 64 runs: 1 to 5 s each on 4 vCPUs, summing to 2.3 min.", "Its runs, timed or not, include those on the perfect crystal, and the semilocal search for the defect's structures."]}}